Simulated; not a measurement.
{"formula": "Hf2PdPt5", "space_group": "Pbam", "property": "optical response and colour of a metal", "method": {"name": "r²SCAN", "program": "dft", "known_error": "In our tests on 21 metals, its reflectance near 633 nm missed the measured one by 4 percentage points in the median, but by 19 to 28 in copper, TiN and AuAl₂, and in an earlier test by 38 in VN."}, "notes": ["The spectrum is that of independent particles, without local fields or spin–orbit coupling. The free electrons' damping isn't calculated, but taken as 0.1 eV. The transitions between bands are smeared by 0.1 eV, and their lifetimes, which would smooth peaks and dips, are left out.", "A reflectance is a flat surface's at normal incidence, and the colour is that of its mirror reflection in daylight. They and ε are means over polarisations. The film is free-standing and has that mean ε, and the sunlight is AM1.5G. The sphere is far smaller than the wavelength, and a value for a range is a mean over photon energy. The dip is the lowest clear local minimum from 390 to 750 nm, and its place is only rough.", "The lowest plasmon is taken as the first energy at which ε₁ rises through zero with an ε₂ under 2, or under 5 if that zero is sharp. The strongest peak of energy loss can lie far higher. Over 8 eV ε₁ often grazes zero, so the plasmon can be many eV wide, and another zero could have counted. Its energy hasn't been tested against measurement."], "values": {"unscreened_plasma_energy_of_free_electrons_eV": 2.38, "polarisation_of_plasmon_and_onset": "none, as they are those of the mean ε", "lowest_plasmon_eV": 22.72, "interband_onset_eV": 0.85, "reflectance_percent": {"450 nm": 59, "550 nm": 56, "633 nm": 60, "650 nm": 60}, "permittivity_at_633_nm": {"ε1": 25, "ε2": 40}, "dip_in_reflectance": {"wavelength_nm": 520, "reflectance_percent": 55}, "interband_ε2": {"0.5 eV": 0.23, "0.75 eV": 0.55, "1 eV": 3.4, "1.25 eV": 13, "1.5 eV": 21, "2 eV": 41, "3 eV": 30, "5 eV": 9.7}, "colour_CIELAB": {"L*": 80, "a*": 4, "b*": -1, "C*": 4}, "sunlight_absorbed_by_an_opaque_piece_percent": 45, "daylight_through_a_10_nm_film_percent": 12, "width_of_hyperbolic_range_eV": 0.0, "absorption_of_a_small_sphere_in_water_um2_per_um3": {"400 to 700 nm": 6.5, "700 to 1350 nm": 1.2}, "mean_interband_ε2_from_800_to_2500_nm": 7.4}, "structure": {"cell": {"a": 5.654, "b": 11.314, "c": 4.009}, "sites": [["Hf", "4g", 0.2489, 0.3749, 0], ["Pd", "2b", 0, 0, 0.5], ["Pt", "2d", 0, 0.5, 0.5], ["Pt", "4g", 0.2489, 0.1243, 0], ["Pt", "4h", 0.0008, 0.7499, 0.5]], "relaxed_in": "r²SCAN", "starting_structure": "a calculated one from the Alexandria database"}, "ground_state": {"method": "r²SCAN", "program": "dft", "energy_above_hull_meV_per_atom": 2, "magnetic_order": "none"}, "notes_on_the_results": {"notes": ["The mean ε₁ first rises through zero at 0.42 eV, but with an ε₂ of 7.4 that is too damped to count as a plasmon. The lowest zero that is sharp, or has little loss, is the plasmon at 22.72 eV.", "Up to 8 eV, the mean ε₂ of the transitions between bands has local peaks of 41 at 2.0 eV and 34 at 2.8 eV. It first reaches 1 at 0.85 eV. A clear window, in which it stays under 1 just above the plasmon, is looked for only where the plasmon lies under 5 eV.", "The absorption of a small sphere of it in water has no strong, clear peak between 0.5 and 5 eV, but rises to 48 μm² per μm³ by 5 eV. The sphere's plasmon needs ε₁ near −3.5 and a small ε₂.", "From 2.91 eV to 3.16 eV, ε₁ is negative for one polarisation and positive for another, and that is the widest of several such stretches. But to count as hyperbolic it has to be larger in size than ε₂ in both, and no such range is 0.05 eV wide. Within that stretch it comes nearest at 3.05 eV, where ε is −1.6 + 29i along a, −1.3 + 28i along b and 1.6 + 29i along c."]}, "run_times": {"this_property": ["r²SCAN single point with independent-particle optics (16 atoms, 240 k-points, 120-point k-mesh for the optics, 319 bands, k·p interpolation between the k-points): 13 min on 4 vCPUs (Intel Xeon)."]}}